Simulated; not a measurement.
{"material": "amorphous SiO₂/largely crystalline HfO₂ with an oxide layer of 75% Zr and 25% Al", "family": "dipole layers between amorphous silica and largely crystalline hafnia", "design": {"dopant": "Zr", "codopant": "Al", "share": 25}, "added_cations_1e14_per_cm2": {"Al": 1.81, "Zr": 5.44}, "method": "Learned potentials made this structure. NEP89 quenched the two films, and PET-MAD relaxed them, and then, with every mass set to 25 u, melted the middle of the stack at 5000 K, held it at 3200 K for 4.5 ps, cooled it to 1400 K in 9 ps and then to 100 K, and relaxed it. r²SCAN at 500 eV (PAW, Γ point, dipole correction) then relaxed it for up to 12 steps, towards 0.12 eV/Å. Atoms tagged 0 stayed where the potentials put them, and those tagged 2 moved as one body. The undoped stacks' and crystalline oxides' values were calculated beforehand in the DFT code, with the same PAW files. A threshold shift is the vacuum step of a blank, which is the same stack with a layer of HfO₂, less this stack's.", "check_against_measurements": "This method missed its check: for six elements, differences between mean shifts were 0.32 V off, where 0.25 was allowed and predicting no change gives 0.44. That supports a large change's direction, and not its size. The other quantities are unchecked. Measured with Al alone, in other stacks: +40 mV for each 10¹⁴/cm² (Suarez-Segovia et al., IEEE Electron Device Letters), and +0.12 V for 0.56 nm of its oxide (Zheng et al., IEEE Transactions on Electron Devices, 2022). No measured shift was compared for Zr.", "limits": "There is no silicon channel, gate metal or fixed charge, and the layer was put at the interface by hand. The potentials have no explicit long-range electrostatics. PET-MAD's energies favour large dipoles more than r²SCAN's do, so it probably exaggerates differences between layers. The slab's free faces can set its gap. The melt's height is fixed by an assumed volume for each oxide, which the added thickness mostly repeats.", "note": "This is one small glass. Its step scatters from glass to glass by 0.6 to 1.2 V, depending on the layer, so only the mean of many is a prediction. A state's shares are as the DFT code divides it among the atoms, and another division would give other shares.", "zero_of_the_shifts": "The blank only adds HfO₂ to HfO₂, which should shift nothing, yet its vacuum step lies 0.26 ± 0.05 V from that of the stack with no layer, for an unknown cause. So the zero of these shifts is unsure by about that much, and those from the blank were mostly more negative than the measured ones. This layer's mean shift is negative from the blank and positive from the stack with no layer, so the calculation doesn't show which way it moves a threshold.", "threshold_shift_of_all_cells_V": {"mean": -0.049, "standard_error": 0.066, "cells": 128, "mean_from_the_stack_with_no_layer": 0.216}, "r2SCAN": {"vacuum_step_hafnia_less_silica_eV": -1.924, "slab_gap_eV": 4.047, "highest_filled_state_shares": {"Si": 0.02, "O": 0.95, "Hf": 0.0, "Zr": 0.02, "Al": 0.01}, "lowest_empty_state_shares": {"Si": 0.0, "O": 0.35, "Hf": 0.17, "Zr": 0.48, "Al": 0.0}, "threshold_shift_V": 0.398, "largest_force_left_eV_per_angstrom": 0.74, "dopants": {"Al": {"effective_coordination_number": 4.79, "oxygen_bond_angstrom": 1.837, "share_of_its_oxygens_on_Si": 0.5, "share_of_its_oxygens_on_Hf": 0.12}, "Zr": {"effective_coordination_number": 5.28, "oxygen_bond_angstrom": 2.082, "share_of_its_oxygens_on_Si": 0.3, "share_of_its_oxygens_on_Hf": 0.6}}, "Si_O_Si_bridges": 42, "oxygens_on_one_Si": 12, "O_O_bonds": 0}, "structure_from_the_learned_potentials": {"cell_angstrom": [10.5, 10.5, 29.0], "elements": "Si Si O O Si O Si O Si Si O O O O O O Si O O Si O O Si O O O O O Si O O O O Si O O Si Si O O Si O Si Si O O Si Si O O O O O O Si O O O O O O O Si O O Si O Si Si O O Si O O O Hf Hf O Hf Hf O Hf Hf O O O O O O Hf O O O O O O O O O Hf Hf O O O Hf Hf O O O Hf O O O O Hf O Hf O O Hf Hf O Hf Hf Hf Hf O O O O O Hf O Hf O O O O O Hf O O O Hf O O Zr O Zr O O Zr O O O O O Zr Al Zr O O O O Al O Zr", "tags": "10101111000111100010000110110000000110011110001110101001110001100001000111221222111212212211122122212112111212222121112212112121112222112121112211111111111111111111111", "positions_angstrom": [[0.869, 1.412, 12.528], [3.743, 7.962, 6.146], [6.211, 8.392, 14.974], [6.683, 7.696, 8.041], [9.006, 2.196, 14.115], [1.227, 7.705, 9.504], [7.321, 7.24, 14.628], [2.711, 5.612, 9.173], [7.82, 4.75, 7.199], [2.595, 2.684, 7.475], [5.491, 1.182, 6.312], [4.008, 9.22, 12.652], [6.022, 6.666, 10.51], [5.654, 0.693, 13.213], [7.259, 9.749, 9.235], [7.615, 5.301, 8.717], [2.109, 6.927, 8.455], [10.08, 1.79, 8.312], [8.263, 7.581, 10.483], [6.416, 6.373, 8.925], [4.412, 10.348, 8.274], [3.906, 3.559, 7.794], [4.159, 0.345, 6.738], [1.631, 9.119, 11.446], [7.312, 6.78, 13.043], [9.396, 4.462, 7.036], [5.138, 0.099, 10.7], [6.522, 8.913, 11.993], [6.806, 7.455, 6.429], [1.114, 6.364, 7.323], [6.284, 1.548, 8.809], [2.072, 2.208, 8.912], [2.573, 7.153, 5.294], [4.028, 4.717, 8.915], [5.128, 5.672, 8.262], [0.552, 1.33, 10.918], [8.602, 8.78, 9.416], [6.64, 1.864, 7.243], [7.368, 5.939, 6.174], [3.922, 3.069, 12.775], [2.405, 9.325, 12.83], [1.274, 2.907, 12.793], [0.862, 9.159, 10.06], [9.496, 8.738, 6.501], [3.752, 9.564, 5.846], [1.523, 3.654, 6.802], [5.348, 10.007, 12.201], [0.814, 1.301, 9.321], [4.419, 4.147, 10.361], [0.493, 5.216, 5.106], [6.81, 6.118, 15.818], [6.892, 3.44, 6.966], [1.945, 0.348, 13.186], [9.544, 8.254, 8.062], [1.056, 6.641, 5.731], [9.706, 3.541, 14.677], [9.784, 9.516, 10.246], [1.33, 10.287, 8.997], [3.296, 7.754, 7.71], [2.926, 1.389, 6.585], [8.011, 1.134, 6.846], [3.34, 5.436, 12.571], [4.473, 4.41, 11.946], [10.473, 7.84, 5.549], [5.292, 7.533, 5.813], [9.605, 1.288, 6.818], [10.063, 10.273, 6.436], [5.786, 0.076, 9.246], [0.107, 3.94, 6.098], [7.954, 8.522, 5.959], [10.096, 2.412, 5.709], [7.033, 7.447, 11.573], [3.435, 9.121, 19.482], [0.565, 9.347, 20.276], [1.976, 4.055, 22.077], [8.696, 0.554, 23.459], [10.065, 0.734, 16.526], [4.694, 7.56, 21.884], [3.449, 0.556, 23.468], [6.11, 2.306, 22.358], [6.002, 0.52, 18.297], [2.099, 9.494, 17.966], [1.892, 2.349, 18.537], [9.947, 4.058, 21.873], [0.608, 2.332, 20.178], [9.946, 0.557, 21.877], [4.745, 2.309, 23.835], [3.156, 0.772, 18.096], [4.695, 0.56, 21.881], [0.863, 5.806, 22.359], [3.985, 6.232, 15.116], [6.051, 7.792, 18.026], [5.922, 4.11, 18.079], [9.944, 7.557, 21.874], [1.975, 7.558, 22.079], [8.588, 0.509, 18.033], [9.993, 2.309, 23.833], [7.553, 9.307, 23.882], [7.553, 5.802, 23.888], [7.222, 9.351, 18.586], [6.11, 9.306, 22.361], [1.398, 6.145, 16.504], [1.357, 5.25, 14.095], [2.302, 2.306, 23.894], [9.89, 7.624, 19.763], [9.791, 0.506, 19.857], [3.388, 2.358, 19.984], [2.304, 9.307, 23.893], [0.482, 9.463, 16.364], [3.448, 7.556, 23.47], [7.225, 0.556, 22.067], [4.695, 4.064, 21.883], [1.975, 0.556, 22.08], [0.953, 7.687, 18.376], [0.862, 2.306, 22.362], [5.881, 2.364, 20.151], [7.768, 5.647, 17.611], [5.857, 5.792, 20.223], [9.994, 9.302, 23.833], [8.699, 7.552, 23.46], [9.721, 4.089, 19.728], [7.552, 2.304, 23.882], [4.46, 0.53, 19.688], [4.688, 7.381, 19.684], [0.861, 9.305, 22.362], [1.966, 5.825, 18.514], [7.225, 4.056, 22.068], [7.817, 2.562, 13.147], [3.9, 6.557, 17.827], [5.572, 3.212, 15.449], [7.222, 7.554, 22.075], [3.448, 4.056, 23.469], [9.994, 5.803, 23.83], [8.698, 4.053, 23.458], [0.587, 5.848, 20.203], [8.486, 3.758, 18.01], [4.745, 5.807, 23.845], [8.652, 5.861, 19.511], [2.302, 5.807, 23.889], [4.567, 4.134, 19.751], [8.564, 9.291, 20.041], [8.538, 1.363, 15.46], [4.747, 9.309, 23.839], [6.108, 5.804, 22.366], [10.035, 1.126, 13.429], [0.715, 4.167, 18.299], [0.597, 4.29, 15.801], [8.566, 2.264, 19.994], [4.78, 7.751, 16.236], [3.214, 3.999, 18.027], [0.819, 2.277, 16.57], [4.349, 4.466, 16.264], [8.776, 7.863, 17.859], [2.061, 8.086, 13.823], [9.444, 5.594, 16.578], [3.302, 5.787, 20.079], [5.957, 4.413, 12.509], [5.904, 2.639, 13.566], [2.637, 6.455, 13.906], [7.143, 2.316, 18.547], [2.79, 3.683, 15.326], [3.344, 9.015, 16.535], [8.84, 7.712, 14.98], [5.885, 9.258, 20.189], [2.459, 3.87, 13.506], [0.671, 0.554, 18.367], [10.268, 7.495, 16.337]]}, "structure_after_r2SCAN": {"cell_angstrom": [10.5, 10.5, 29.0], "elements": "Si Si O O Si O Si O Si Si O O O O O O Si O O Si O O Si O O O O O Si O O O O Si O O Si Si O O Si O Si Si O O Si Si O O O O O O Si O O O O O O O Si O O Si O Si Si O O Si O O O Hf Hf O Hf Hf O Hf Hf O O O O O O Hf O O O O O O O O O Hf Hf O O O Hf Hf O O O Hf O O O O Hf O Hf O O Hf Hf O Hf Hf Hf Hf O O O O O Hf O Hf O O O O O Hf O O O Hf O O Zr O Zr O O Zr O O O O O Zr Al Zr O O O O Al O Zr", "tags": "10101111000111100010000110110000000110011110001110101001110001100001000111221222111212212211122122212112111212222121112212112121112222112121112211111111111111111111111", "positions_angstrom": [[1.023, 1.581, 12.566], [3.743, 7.962, 6.146], [6.971, 8.778, 14.616], [6.683, 7.696, 8.041], [9.196, 2.747, 14.136], [1.253, 7.74, 9.506], [7.975, 7.538, 14.303], [2.712, 5.61, 9.189], [7.82, 4.75, 7.199], [2.595, 2.684, 7.475], [5.491, 1.182, 6.312], [4.017, 9.262, 12.642], [6.034, 6.607, 10.523], [5.833, 0.647, 13.134], [7.263, 9.77, 9.201], [7.615, 5.301, 8.717], [2.109, 6.927, 8.455], [10.08, 1.79, 8.312], [8.255, 7.551, 10.31], [6.416, 6.373, 8.925], [4.412, 10.348, 8.274], [3.906, 3.559, 7.794], [4.159, 0.345, 6.738], [1.524, 9.056, 11.568], [7.726, 6.852, 12.844], [9.396, 4.462, 7.036], [5.129, 0.102, 10.671], [6.487, 8.838, 11.884], [6.806, 7.455, 6.429], [1.114, 6.364, 7.323], [6.284, 1.548, 8.809], [2.072, 2.208, 8.912], [2.573, 7.153, 5.294], [4.028, 4.717, 8.915], [5.128, 5.672, 8.262], [0.521, 1.454, 11.011], [8.602, 8.81, 9.355], [6.64, 1.864, 7.243], [7.368, 5.939, 6.174], [4.262, 3.146, 12.62], [2.423, 9.361, 12.852], [1.632, 3.002, 12.753], [0.836, 9.149, 10.128], [9.496, 8.738, 6.501], [3.752, 9.564, 5.846], [1.523, 3.654, 6.802], [5.388, 9.984, 12.139], [0.794, 1.356, 9.381], [4.561, 4.137, 10.29], [0.493, 5.216, 5.106], [7.496, 6.447, 15.484], [6.892, 3.44, 6.966], [1.982, 0.394, 13.177], [9.544, 8.254, 8.062], [1.056, 6.641, 5.731], [9.885, 4.144, 14.397], [9.752, 9.516, 10.266], [1.334, 10.337, 9.15], [3.296, 7.754, 7.71], [2.926, 1.389, 6.585], [8.011, 1.134, 6.846], [3.754, 5.565, 12.492], [4.828, 4.52, 11.82], [10.473, 7.84, 5.549], [5.292, 7.533, 5.813], [9.605, 1.288, 6.818], [10.063, 10.273, 6.436], [5.786, 0.076, 9.219], [0.107, 3.94, 6.098], [7.954, 8.522, 5.959], [10.096, 2.412, 5.709], [7.118, 7.426, 11.463], [4.272, 9.567, 18.943], [1.498, 9.814, 19.605], [2.876, 4.518, 21.493], [9.595, 1.017, 22.875], [10.701, 1.202, 15.963], [5.594, 8.023, 21.299], [4.348, 1.02, 22.884], [7.009, 2.769, 21.774], [6.808, 0.934, 17.701], [2.775, 9.962, 17.589], [2.748, 2.812, 17.994], [10.846, 4.522, 21.288], [1.484, 2.808, 19.626], [10.845, 1.02, 21.292], [5.644, 2.773, 23.251], [3.932, 1.204, 17.59], [5.594, 1.023, 21.296], [1.762, 6.27, 21.774], [4.756, 6.709, 14.687], [6.798, 8.254, 17.528], [6.722, 4.595, 17.496], [10.843, 8.021, 21.289], [2.875, 8.022, 21.494], [9.398, 0.812, 17.557], [10.893, 2.772, 23.249], [8.453, 9.77, 23.298], [8.452, 6.265, 23.303], [8.049, 9.773, 18.104], [7.009, 9.77, 21.776], [2.268, 6.543, 15.832], [1.66, 5.433, 13.73], [3.202, 2.77, 23.31], [10.686, 8.056, 19.181], [10.609, 0.959, 19.286], [4.226, 2.818, 19.436], [3.203, 9.77, 23.309], [1.055, 9.926, 15.924], [4.347, 8.02, 22.886], [8.124, 1.019, 21.483], [5.594, 4.527, 21.299], [2.874, 1.02, 21.496], [1.699, 8.069, 17.733], [1.762, 2.769, 21.778], [6.754, 2.805, 19.505], [8.474, 6.222, 17.291], [6.743, 6.259, 19.612], [10.894, 9.766, 23.249], [9.598, 8.016, 22.875], [10.549, 4.531, 19.176], [8.451, 2.767, 23.298], [5.332, 1.006, 19.105], [5.482, 7.838, 19.154], [1.761, 9.769, 21.777], [2.796, 6.277, 17.956], [8.125, 4.52, 21.484], [8.141, 2.591, 13.006], [4.688, 7.003, 17.308], [6.116, 3.337, 15.147], [8.121, 8.018, 21.491], [4.347, 4.519, 22.885], [10.893, 6.267, 23.246], [9.597, 4.517, 22.874], [1.47, 6.306, 19.631], [9.282, 4.342, 17.503], [5.644, 6.27, 23.26], [9.505, 6.318, 19.133], [3.201, 6.27, 23.305], [5.45, 4.562, 19.184], [9.434, 9.737, 19.58], [8.818, 2.186, 15.65], [5.646, 9.772, 23.255], [7.007, 6.267, 21.782], [10.34, 1.511, 13.786], [1.526, 4.624, 17.726], [0.972, 4.724, 15.47], [9.435, 2.695, 19.298], [5.437, 8.27, 15.796], [4.054, 4.465, 17.537], [1.404, 2.751, 15.982], [5.19, 4.924, 15.8], [9.44, 8.302, 17.434], [2.143, 8.16, 13.947], [10.244, 6.228, 16.275], [4.141, 6.232, 19.534], [6.334, 4.434, 12.308], [6.183, 2.615, 13.327], [3.046, 6.536, 14.097], [8.018, 2.74, 17.757], [3.47, 4.286, 14.987], [3.904, 9.424, 16.06], [9.508, 8.039, 14.458], [6.725, 9.737, 19.666], [2.848, 4.077, 13.276], [1.441, 1.094, 17.756], [11.131, 7.98, 15.612]]}, "run_times": ["melt and quench of 2 cells with the learned potential PET-MAD, 64 runs (167 atoms): 2,811 to 7,148 s each on 4 vCPUs (AMD EPYC, Intel Xeon).", "r²SCAN relaxation, 128 runs (167 atoms): 130 to 963 s each on 16 vCPUs (AMD EPYC, Intel Xeon).", "HSE06 single point, 4 runs (167 atoms): 444 to 1,041 s each on 16 vCPUs (AMD EPYC, Intel Xeon)."]}